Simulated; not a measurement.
{"formula": "Ta2NbPd8", "space_group": "C2/m", "property": "optical response and colour of a metal", "method": {"name": "r²SCAN", "program": "dft", "known_error": "In our tests on 21 metals, its reflectance near 633 nm missed the measured one by 4 percentage points in the median, but by 19 to 28 in copper, TiN and AuAl₂, and in an earlier test by 38 in VN."}, "notes": ["The spectrum is that of independent particles, without local fields or spin–orbit coupling. The free electrons' damping isn't calculated, but taken as 0.1 eV. The transitions between bands are smeared by 0.1 eV, and their lifetimes, which would smooth peaks and dips, are left out.", "A reflectance is a flat surface's at normal incidence, and the colour is that of its mirror reflection in daylight. They and ε are means over polarisations. The film is free-standing and has that mean ε, and the sunlight is AM1.5G. The sphere is far smaller than the wavelength, and a value for a range is a mean over photon energy. The dip is the lowest clear local minimum from 390 to 750 nm, and its place is only rough.", "The lowest plasmon is taken as the first energy at which ε₁ rises through zero with an ε₂ under 2, or under 5 if that zero is sharp. The strongest peak of energy loss can lie far higher. Over 8 eV ε₁ often grazes zero, so the plasmon can be many eV wide, and another zero could have counted. Its energy hasn't been tested against measurement."], "structure": {"cell": {"a": 14.078, "b": 3.989, "c": 6.437, "beta": 108.87}, "sites": [["Ta", "4i", 0.2821, 0, 0.3438], ["Nb", "2a", 0, 0, 0], ["Pd", "4i", 0.1016, 0, 0.447], ["Pd", "4i", 0.1795, 0, 0.911], ["Pd", "4i", 0.3565, 0, 0.8055], ["Pd", "4i", 0.4583, 0, 0.2653]], "relaxed_in": "r²SCAN", "starting_structure": "a calculated one from the Alexandria database"}, "values": {"unscreened_plasma_energy_of_free_electrons_eV": 2.65, "least_unscreened_plasma_energy_over_polarisations_eV": 2.06, "polarisation_of_plasmon_and_onset": "in the direction in which the crystal conducts best", "lowest_plasmon_eV": 10.13, "interband_onset_eV": null, "reflectance_percent": {"450 nm": 53, "550 nm": 55, "633 nm": 54, "650 nm": 54}, "permittivity_at_633_nm": {"ε1": 9.7, "ε2": 27}, "dip_in_reflectance": {"wavelength_nm": 450, "reflectance_percent": 53}, "interband_ε2": {"0.5 eV": 64, "0.75 eV": 45, "1 eV": 35, "1.25 eV": 31, "1.5 eV": 31, "2 eV": 27, "3 eV": 23, "5 eV": 10}, "colour_CIELAB": {"L*": 79, "a*": 0, "b*": 1, "C*": 1}, "sunlight_absorbed_by_an_opaque_piece_percent": 43, "daylight_through_a_10_nm_film_percent": 16, "width_of_hyperbolic_range_eV": 0.0, "absorption_of_a_small_sphere_in_water_um2_per_um3": {"400 to 700 nm": 9.4, "700 to 1350 nm": 3.9}, "mean_interband_ε2_from_800_to_2500_nm": 39}, "ground_state": {"method": "r²SCAN", "program": "dft", "energy_above_hull_meV_per_atom": 74, "magnetic_order": "none"}, "notes_on_the_results": {"notes": ["The free electrons' plasma energy is 2.65 eV (3.2 along b, 2.5 at 46° from a and 2.1 at 28° from c). The plasmon is given for light polarised in the direction in which the crystal conducts best. That polarisation's ε₁ first rises through zero at 0.85 eV, but with an ε₂ of 36 that is too damped to count as a plasmon. The lowest zero that is sharp, or has little loss, is the plasmon at 10.13 eV.", "For light polarised in the direction in which the crystal conducts best, the ε₂ of the transitions between bands is already over 1 at 0.3 eV, the lowest energy that is looked at, so no onset is given. A clear window, in which it stays under 1 just above the plasmon, is looked for only where the plasmon lies under 5 eV.", "The absorption of a small sphere of it in water has no strong, clear peak between 0.5 and 5 eV, but rises to 49 μm² per μm³ by 5 eV. The sphere's plasmon needs ε₁ near −3.5 and a small ε₂.", "From 0.3 eV, the lowest energy that is looked at, to 0.84 eV, ε₁ is negative for one polarisation and positive for another, and that is the widest of several such stretches. But to count as hyperbolic it has to be larger in size than ε₂ in both, and no such range is 0.05 eV wide. Within that stretch it comes nearest at 0.60 eV, where ε is −19 + 61i along b and 17 + 56i at 51° from c."]}, "run_times": {"this_property": ["r²SCAN single point with independent-particle optics (11 atoms, 384 k-points, 200 bands, k·p interpolation between the k-points): 2.8 min on 16 vCPUs (Intel Xeon)."]}}